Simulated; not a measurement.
{"formula": "K3GaF6", "space_group": "R-3", "property": "Bader charges", "method": {"name": "r²SCAN, with Bader's analysis of the density", "program": "our DFT code", "known_error": "In our tests on over 100 crystals, our DFT code's and VASP's mean charges of an element differed by 0.01 e in the median, and by about 0.3 e at most, in perchlorates, where our DFT code's match a calculation with all the electrons."}, "notes": ["A Bader charge is not an oxidation state: in a salt it's usually smaller, and in an alloy it also counts how the atoms share the space.", "Our own script averages the atoms' charges, and gives any maximum of the density on a bond between two like atoms of a non-metal or metalloid to those atoms.", "The remaining notes are on the crystal's structure and ground state.", "The gap of a halide in r²SCAN is typically 25 to 35% too narrow, by our tests."], "structure": {"cell": {"a": 6.229, "c": 14.44}, "sites": [["K", "3a", 0, 0, 0], ["K", "6c", 0, 0, 0.259], ["Ga", "3b", 0, 0, 0.5], ["F", "18f", 0.0606, 0.4516, 0.2426]], "relaxed_in": "r²SCAN", "starting_structure": "a calculated one from the Open Quantum Materials Database"}, "values": {"mean_charges_e": {"K": 0.9, "Ga": 2.19, "F": -0.81}, "mean_basin_volumes_Å3": {"K": 19.6, "Ga": 6.4, "F": 16.1}}, "ground_state": {"method": "r²SCAN", "program": "our DFT code", "energy_above_hull_meV_per_atom": 0, "magnetic_order": "none"}, "run_times": {"this_property": ["Our DFT code, r²SCAN single point with Bader charges (10 atoms, 6×6×6 k-mesh): 11 s on 4 vCPUs (Intel Xeon)."]}}